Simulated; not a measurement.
{"formula": "CaY2Ni4In2", "space_group": "C2/m", "property": "electric field gradients and quadrupole couplings", "method": {"name": "r²SCAN", "program": "our DFT code", "known_error": "In our tests on 74 crystals, 83 quadrupole couplings of various elements lay typically 10% from the measured ones, and within 25% four times in five, though small ones can be far off."}, "notes": ["The gradients are for atoms at rest. Vzz is the tensor's principal value of largest size. A coupling is the size of eQVzz/h, for the isotope's tabulated quadrupole moment Q (Stone, IAEA, INDC(NDS)-0833, 2021). A site's number counts its element's sites in the structure's order.", "Spin–orbit coupling is left out, which can move the gradients at and beside In. In our tests it moved some heavy elements' by next to nothing, and Bi's in Bi₂Se₃ by over half."], "caution": "Some of these results are doubtful; see the notes after them.", "values": {"sites": {"Ca": {"Vzz_1e21_V_per_m2": -2.78, "asymmetry": 0.17, "isotope": "43Ca", "quadrupole_coupling_size_MHz": 2.74, "highest_NQR_line_MHz": 0.585}, "Y": {"Vzz_1e21_V_per_m2": -4.73, "asymmetry": 0.92}, "Ni1": {"Vzz_1e21_V_per_m2": 5.28, "asymmetry": 0.42, "isotope": "61Ni", "quadrupole_coupling_size_MHz": 20.7, "highest_NQR_line_MHz": 10.6}, "Ni2": {"Vzz_1e21_V_per_m2": 4.03, "asymmetry": 0.12, "isotope": "61Ni", "quadrupole_coupling_size_MHz": 15.8, "highest_NQR_line_MHz": 7.91}, "In": {"Vzz_1e21_V_per_m2": 17.9, "asymmetry": 0.05, "Vzz_axis": "at 85° to its shortest bond (to Ni)", "isotope": "115In", "quadrupole_coupling_size_MHz": 334, "highest_NQR_line_MHz": 55.7}}}, "structure": {"cell": {"a": 10.101, "b": 4.233, "c": 8.363, "beta": 95.52}, "sites": [["Ca", "2a", 0, 0, 0], ["Y", "4i", 0.3734, 0, 0.6183], ["Ni", "4i", 0.0806, 0, 0.6144], ["Ni", "4i", 0.2634, 0, 0.919], ["In", "4i", 0.3225, 0, 0.2248]], "relaxed_in": "r²SCAN", "starting_structure": "a calculated one from the Open Quantum Materials Database"}, "ground_state": {"method": "r²SCAN", "program": "our DFT code", "energy_above_hull_meV_per_atom": 97, "magnetic_order": "none"}, "notes_on_the_results": {"notes": ["By Löwdin's projections, In's p orbital along the axis of Vzz holds 0.88 electrons, and the two across it 0.94 each on average. These counts move charge from anions to cations, so they compare only between sites with like neighbours, and to about 0.03 electron. In our tests an imbalance of under 0.2 electron followed the gradient poorly.", "The gradient at Ni1 and Ni2 is less sure than the known error says. In our repeats of gradients over 0.3 × 10²¹ V/m² that passed our other checks, our DFT code's and VASP's sizes differed by over a quarter at 17 of 48 sites of Ni and 12 of 44 of Ir, against 4% of all others.", "At Ca, Y, Ni1 and Ni2, a coarser mesh of k-points may change the gradient by up to a quarter, or by 0.04 × 10²¹ V/m² where it is small.", "Where the asymmetry is near 1, Vzz's sign and axis say little."]}, "run_times": {"this_property": ["Our DFT code, r²SCAN single point with electric field gradients, 2 runs (9 atoms): 26 s (1,080 k-points) and 67 s (2,430 k-points) on 16 vCPUs (AMD EPYC).", "Our DFT code, r²SCAN single point (9 atoms, 480 k-points): 18 s on 16 vCPUs (AMD EPYC).", "Together these used 30 vCPU-minutes."]}}